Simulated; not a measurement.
{"formula": "CaSc2O4", "space_group": "Fd-3m", "property": "point defect", "of": {"defect": "Zr on Sc's site"}, "method": {"name": "HSE06 supercell at one k-point, with the atoms held where r²SCAN left them after a search in PBEsol, and corrected for its size", "program": "VASP 6.6.1, with our DFT code for the band gap and the permittivities, and pydefect 0.10.1 for the correction"}, "notes": ["Charges from +1 to −1 were calculated, in a supercell of 84 atoms whose images lie 11.1 Å apart. There, at one mean-value k-point, away from Γ, VASP relaxed nine defect structures with PBEsol, and then, with r²SCAN, the best at each charge that the defect held. A relaxation stops, often at its first step in the second functional, once it is predicted to gain under 4 meV more in the first or 8 meV in the second, and that gain is counted. One that runs out of steps may have up to 50 meV left. The size correction (after Kumagai and Oba) uses a static permittivity of 16.3.", "Only the nearest neighbours are listed, so longer bonds may be left out.", "The remaining notes are on the crystal's structure and ground state.", "The gap in r²SCAN is typically 20 to 30% too narrow, by our tests."], "caution": "Some of these results are doubtful; see the notes after them.", "values": {"host_band_gap_eV": 5.57, "stable_charges": [1, 0], "further_charges_may_be_stable": true, "transition_levels": [{"charges": "+1/0", "above_valence_band_eV": null, "below_conduction_band_eV": null}]}, "structure": {"origin_choice": 2, "cell": {"a": 9.068}, "sites": [["Ca", "8a", 0.125, 0.125, 0.125], ["Sc", "16d", 0.5, 0.5, 0.5], ["O", "32e", 0.2662, 0.2662, 0.2662]], "relaxed_in": "r²SCAN", "starting_structure": "a calculated one from the Open Quantum Materials Database"}, "ground_state": {"method": "r²SCAN", "program": "our DFT code", "energy_above_hull_meV_per_atom": 25, "magnetic_order": "none"}, "notes_on_the_results": {"notes": ["VASP then ran HSE06 on two of the defect's structures and on the perfect cell, with the atoms held. Those are the states that were stable in r²SCAN or might become so, with any other spin that lay lowest in PBEsol but that neither of the two could hold, and the hybrid hasn't tested any other charge. The valence-band top is the perfect cell's highest level, moved by r²SCAN's step from its k-point to the true top, and the gap of 5.6 eV is HSE06's by our DFT code.", "As the Fermi level rises through the gap, the defect's charge goes from +1 to 0. (+1/0) isn't settled: at a charge of 0, the study in r²SCAN, with self-interaction taken out, traps its electron, and the hybrid binds it less than that study does, and by under 0.6 eV if at all, on a structure from that study. It isn't known whether the defect can turn negative.", "Counting from the valence-band top, the study from r²SCAN's energies, in the same gap, has (+1/0) at 5.05 eV. That study's energy at a charge of 0 isn't plain r²SCAN's, whose self-interaction tends to spread a carrier. The trapped electron's energy is taken from its orbital, as calculated in the same structure without that carrier. Not all of that study's levels are settled.", "At a charge of +1, it has 6 O at 2.11 Å, where Sc had 6 O at 2.13 Å.", "With self-interaction taken out, the study in r²SCAN traps an electron 0.52 eV from the conduction-band bottom, at a charge of 0. Methods can differ by half an eV or more on such a carrier, even on one structure.", "Where Zr has a partly filled d or f shell, its levels are less sure, since its structures and spins come from semilocal functionals, and a hybrid too can misplace such a shell. At a charge of −1 the extra electrons spread widely from each of the search's usual starting structures that settled in PBEsol, whose conduction band lies too low. So three distorted starting structures were relaxed again at a k-point where that band lies 0.33 eV higher. None gave a settled structure with those electrons localised in the gap. A DX centre isn't ruled out.", "These further numbers aren't settled. A state at a charge of 0 isn't counted, since a carrier is bound less than in r²SCAN with its self-interaction taken out. If it is counted, then by HSE06's own states, at +1 and 0, (+1/0) lies 0.20 eV below the conduction-band bottom.", "No starting structure put a second electron into the first one's distortion, so a state with two may lie lower than any here, which would deepen its level or add one.", "HSE06 often makes so wide a gap too narrow, by a few tenths of an eV or, in the widest, by over 2 eV, so levels may lie further from one edge or both than is given, and one just inside the true gap may be missed.", "The remaining notes are on the crystal's structure and ground state.", "The crystal lies 25 meV per atom above another structure of this formula, a measured one (COD 1528585) in space group Pnma."], "on_the_method": {"known_error": "Twenty donors' levels were 0.13 eV from measured ones on average, but the eight deeper than 0.1 eV were 0.3 off and the worst 1.2."}}, "run_times": {"this_property": ["Our DFT code, r²SCAN single point (14 atoms, 4×4×4 k-mesh): 6 s on 4 vCPUs (Intel Xeon).", "Our DFT code, HSE06 single point with band energies (14 atoms, 3×3×3 k-mesh, bands at 1 k-point): 11 s on 16 vCPUs (Intel Xeon).", "Our DFT code, r²SCAN single point with band energies (14 atoms, 5×5×5 k-mesh, bands at 4 k-points): 6 s on 4 vCPUs (Intel Xeon).", "Our DFT code, r²SCAN DFPT Γ-point phonons, permittivity and Born charges with their ground state (14 atoms, 4×4×4 k-mesh, further k-points of its own for the field's response): 21 s on 16 vCPUs (AMD EPYC).", "pydefect, finite-size charge corrections, 13 runs: 2 to 3 s each on 4 vCPUs, summing to 28 s.", "Its runs, timed or not, include those on the perfect crystal, and the semilocal search for the defect's structures."]}}